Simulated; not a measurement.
{"formula": "Be3Mn4Ge3O12S", "space_group": "P-43n", "property": "Bader charges", "method": {"name": "r²SCAN+U (U = 1.7 eV on Mn), with Bader's analysis of the density", "program": "our DFT code", "known_error": "In our tests on over 100 crystals, our DFT code's and VASP's mean charges of an element differed by 0.01 e in the median, and by about 0.3 e at most, in perchlorates, where our DFT code's match a calculation with all the electrons."}, "notes": ["A Bader charge is not an oxidation state: in a salt it's usually smaller, and in an alloy it also counts how the atoms share the space.", "Our own script averages the atoms' charges, and gives any maximum of the density on a bond between two like atoms of a non-metal or metalloid to those atoms.", "The remaining notes are on the crystal's structure and ground state.", "In our tests on oxides, the gap in r²SCAN with a U missed measured ones by 0.5 eV on average, and was about as often too wide as too narrow.", "r²SCAN+U can choose the wrong magnetic order, or give one to a crystal that really has none."], "values": {"mean_charges_e": {"Be": 1.77, "Mn": 1.47, "Ge": 2.47, "O": -1.44, "S": -1.3}, "mean_basin_volumes_Å3": {"Be": 1.4, "Mn": 13.1, "Ge": 7.9, "O": 15.6, "S": 35.1}}, "structure": {"cell": {"a": 8.458}, "sites": [["Be", "6c", 0.25, 0.5, 0], ["Mn", "8e", 0.1676, 0.1676, 0.1676], ["Ge", "6d", 0.25, 0, 0.5], ["O", "24i", 0.0916, 0.3545, 0.6346], ["S", "2a", 0, 0, 0]], "relaxed_in": "r²SCAN+U (U = 1.7 eV on Mn)", "starting_structure": "a calculated one from the Materials Project"}, "ground_state": {"method": "r²SCAN+U", "program": "our DFT code", "energy_above_hull_meV_per_atom": 0, "magnetic_order": "antiferromagnetic"}, "run_times": {"this_property": ["Our DFT code, r²SCAN+U single point with Bader charges (46 atoms, 5×5×5 k-mesh, spin-polarised): 1.8 min on 16 vCPUs (AMD EPYC)."]}}